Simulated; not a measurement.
{"formula": "Y8As4P3S", "space_group": "R-3m", "property": "optical response and colour of a metal", "method": {"name": "r²SCAN", "program": "dft", "known_error": "In our tests on 21 metals, its reflectance near 633 nm missed the measured one by 4 percentage points in the median, but by 19 to 28 in copper, TiN and AuAl₂, and in an earlier test by 38 in VN."}, "notes": ["The spectrum is that of independent particles, without local fields or spin–orbit coupling. The free electrons' damping isn't calculated, but taken as 0.1 eV. The transitions between bands are smeared by 0.1 eV, and their lifetimes, which would smooth peaks and dips, are left out.", "A reflectance is a flat surface's at normal incidence, and the colour is that of its mirror reflection in daylight. They and ε are means over polarisations. The film is free-standing and has that mean ε, and the sunlight is AM1.5G. The sphere is far smaller than the wavelength, and a value for a range is a mean over photon energy.", "The lowest plasmon is taken as the first energy at which ε₁ rises through zero with an ε₂ under 2, or under 5 if that zero is sharp. The strongest peak of energy loss can lie far higher."], "structure": {"cell": {"a": 8.11, "c": 19.86}, "sites": [["Y", "6c", 0, 0, 0.248], ["Y", "18h", 0.1649, 0.8351, 0.0846], ["As", "3a", 0, 0, 0], ["As", "9e", 0.5, 0, 0], ["P", "9d", 0.5, 0, 0.5], ["S", "3b", 0, 0, 0.5]], "relaxed_in": "r²SCAN", "starting_structure": "a calculated one from the Alexandria database"}, "values": {"unscreened_plasma_energy_of_free_electrons_eV": 3.03, "polarisation_of_plasmon_and_onset": "none, as they are those of the mean ε", "lowest_plasmon_eV": 0.89, "interband_onset_eV": null, "width_of_clear_window_above_plasmon_eV": 0.39, "reflectance_percent": {"450 nm": 34, "550 nm": 35, "633 nm": 36, "650 nm": 36}, "permittivity_at_633_nm": {"ε1": 10, "ε2": 8.9}, "interband_ε2": {"0.5 eV": 0.82, "0.75 eV": 0.25, "1 eV": 0.21, "1.25 eV": 0.75, "1.5 eV": 4.3, "2 eV": 8.9, "3 eV": 8.5, "5 eV": 8.7}, "colour_CIELAB": {"L*": 66, "a*": 0, "b*": 2, "C*": 2}, "sunlight_absorbed_by_an_opaque_piece_percent": 65, "daylight_through_a_10_nm_film_percent": 41, "width_of_hyperbolic_range_eV": 0.0, "absorption_of_a_small_sphere_in_water_um2_per_um3": {"400 to 700 nm": 11, "700 to 1350 nm": 2.6}, "mean_interband_ε2_from_800_to_2500_nm": 1.0}, "ground_state": {"method": "r²SCAN", "program": "dft", "energy_above_hull_meV_per_atom": 4, "magnetic_order": "none"}, "notes_on_the_results": {"notes": ["With the transitions between bands, the lowest plasmon lies at 0.89 eV, where the mean ε₁ rises through zero and ε₂, with the free electrons' part, is 1.5.", "Up to 8 eV, the mean ε₂ of the transitions between bands has a local peak of 9.3 at 2.2 eV. It is already over 1 at 0.3 eV, the lowest energy that is looked at, so no onset is given. But it falls under 1 higher up. Counting only energies below 5 eV, it stays there longest from 0.48 eV, and that stretch ends at 1.28 eV. It stays under 1 from the plasmon up to 1.28 eV, which is a clear window of 0.39 eV.", "Between 0.5 and 5 eV, a small sphere of it in water absorbs with its most prominent peak at 0.80 eV, where its cross-section for each volume is 41 μm² per μm³ and ε is −3.2 + 2.0i. The sphere's plasmon needs ε₁ near −3.5 and a small ε₂."]}, "run_times": {"this_property": ["r²SCAN single point with independent-particle optics (16 atoms, 196 k-points, 98-point k-mesh for the optics, 232 bands, k·p interpolation between the k-points): 2.3 min on 4 vCPUs (AMD EPYC)."]}}